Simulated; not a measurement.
{"material": "amorphous SiO₂/largely crystalline HfO₂ with an oxide layer of Lu, at 3.6×10¹⁴ cations/cm²", "family": "thinner and thicker dipole layers between amorphous silica and largely crystalline hafnia", "design": {"dopant": "Lu", "codopant": null, "share": 50, "cations": 4}, "added_cations_1e14_per_cm2": {"Lu": 3.63}, "method": "Learned potentials made this structure. NEP89 quenched the two films, and PET-MAD relaxed them, and then, with every mass set to 25 u, melted the middle of the stack at 5000 K, held it at 3200 K for 4.5 ps, cooled it to 1400 K in 9 ps and then to 100 K, and relaxed it. r²SCAN at 500 eV (PAW, Γ point, dipole correction) then relaxed it for up to 12 steps, towards 0.12 eV/Å. Atoms tagged 0 stayed where the potentials put them, and those tagged 2 moved as one body. The undoped stacks' and crystalline oxides' values were calculated beforehand in the DFT code, with the same PAW files. A threshold shift is the vacuum step of a blank, which is the same stack with a layer of HfO₂, less this stack's. The blank's layer has as many cations as this one. What HSE06 adds to the blank is taken from a blank with eight. No cell was tested for whether bonds still join the silica to the hafnia.", "check_against_measurements": "At this dose the method failed its check. With La, Al and Y, mean shifts from the blank were 0.165 V off, where predicting no shift gives 0.166, though the three came out in the measured order. From the stack with no layer, which wasn't the check's zero, they were 0.05 V off. The measured values were interpolated or scaled from other doses, and the other elements and quantities are unchecked at this one. No measured shift was compared for Lu.", "limits": "There is no silicon channel, gate metal or fixed charge, and the layer was put at the interface by hand. The potentials have no explicit long-range electrostatics. PET-MAD's energies favour large dipoles more than r²SCAN's do, so it probably exaggerates differences between layers. The slab's free faces can set its gap. The melt's height is fixed by an assumed volume for each oxide, which the added thickness mostly repeats.", "note": "This is one small glass. Its step scatters from glass to glass by 0.6 to 1.2 V, depending on the layer, so only the mean of many is a prediction. A state's shares are as the DFT code divides it among the atoms, and another division would give other shares.", "zero_of_the_shifts": "The blank only adds HfO₂ to HfO₂, which should shift nothing, yet its vacuum step lies 0.21 ± 0.05 V from that of the stack with no layer, for an unknown cause. So the zero of these shifts is unsure by about that much, and those from the blank were mostly more negative than the measured ones. This layer's mean shift is negative from the blank and positive from the stack with no layer, so the calculation doesn't show which way it moves a threshold.", "threshold_shift_of_all_cells_V": {"mean": -0.047, "standard_error": 0.087, "cells": 128, "mean_from_the_stack_with_no_layer": 0.166}, "r2SCAN": {"vacuum_step_hafnia_less_silica_eV": -1.07, "slab_gap_eV": 3.877, "highest_filled_state_shares": {"O": 0.93, "Si": 0.03, "Hf": 0.02, "Lu": 0.03}, "lowest_empty_state_shares": {"O": 0.4, "Si": 0.0, "Hf": 0.59, "Lu": 0.0}, "threshold_shift_V": -1.246, "largest_force_left_eV_per_angstrom": 0.533, "dopants": {"Lu": {"effective_coordination_number": 5.37, "oxygen_bond_angstrom": 2.228, "share_of_its_oxygens_on_Si": 0.45, "share_of_its_oxygens_on_Hf": 0.7}}, "Si_O_Si_bridges": 44, "oxygens_on_one_Si": 8, "O_O_bonds": 0}, "structure_from_the_learned_potentials": {"cell_angstrom": [10.5, 10.5, 28.0], "elements": "O O Si O Si O O O O O Si Si O O O O O O O Si O O Si O O O O O Si O O O O Si O Si O Si O O Si O O O Si O O O Si O Si Si Si Si Si O O O O O O O O O Si Si Si Si O Si O Si Hf O O O Hf Hf O O O O O O Hf Hf O O O O O O O O O O O O O O O Hf Hf O O Hf Hf O O Hf Hf O O O Hf O O Hf Hf Hf O Hf O O O O O Hf O O Hf Hf O Hf O O O O Hf Hf O O Hf Hf O Lu O O Lu O Lu O Lu O", "tags": "0001001101111000001110110011010100000101011001001011111111001111100000001122122121212221211112212222221121111222212211221121211222112111121211121111111111", "positions_angstrom": [[3.497, 2.172, 6.325], [4.709, 10.22, 8.652], [0.591, 2.062, 8.687], [7.525, 2.574, 9.494], [2.102, 1.363, 6.335], [1.678, 7.81, 5.228], [0.676, 2.16, 10.322], [3.073, 2.818, 10.487], [9.574, 1.588, 8.344], [8.803, 0.26, 10.401], [6.831, 4.003, 9.843], [9.927, 6.997, 11.935], [5.487, 3.568, 10.642], [1.025, 2.388, 5.67], [9.637, 4.157, 6.418], [4.038, 8.484, 5.88], [7.383, 0.137, 8.294], [5.687, 0.768, 6.485], [4.612, 8.492, 10.642], [4.547, 2.349, 10.151], [9.804, 6.39, 10.449], [10.448, 8.305, 8.96], [5.185, 9.966, 10.31], [7.698, 4.836, 10.9], [1.365, 6.654, 7.608], [8.922, 6.267, 8.039], [8.013, 8.187, 9.668], [2.26, 8.007, 9.884], [2.509, 8.99, 5.986], [9.174, 8.535, 11.965], [2.26, 10.498, 5.46], [1.858, 2.254, 12.849], [4.19, 7.248, 8.256], [8.236, 1.189, 9.162], [9.948, 6.637, 5.693], [6.011, 10.142, 7.627], [7.526, 5.428, 5.999], [3.741, 7.381, 9.884], [5.747, 3.474, 6.4], [6.63, 9.757, 11.089], [4.978, 2.168, 6.94], [9.071, 6.008, 12.875], [9.75, 5.649, 17.126], [4.911, 2.234, 8.583], [9.001, 5.64, 6.547], [6.618, 5.138, 13.319], [5.216, 6.1, 6.36], [1.629, 1.094, 7.884], [9.255, 2.577, 14.177], [0.963, 3.523, 8.047], [2.236, 5.822, 12.042], [9.258, 7.26, 9.222], [2.235, 1.219, 14.093], [1.717, 2.897, 11.331], [7.963, 4.824, 12.529], [3.435, 6.143, 10.917], [6.521, 5.489, 16.882], [9.509, 1.03, 13.793], [6.573, 4.87, 8.453], [2.074, 9.091, 7.538], [3.167, 2.243, 15.075], [4.722, 0.906, 10.892], [8.236, 2.595, 15.488], [1.092, 0.846, 15.263], [8.183, 9.322, 10.837], [6.244, 4.941, 6.846], [4.938, 7.596, 6.888], [1.471, 7.997, 8.533], [6.199, 8.6, 7.16], [1.042, 6.544, 6.009], [1.518, 5.007, 5.725], [0.704, 3.779, 6.445], [1.001, 7.012, 16.892], [1.033, 6.961, 12.264], [6.294, 6.618, 20.957], [9.794, 4.095, 20.767], [6.244, 4.318, 18.469], [8.044, 5.503, 21.249], [8.04, 9.382, 22.703], [7.974, 8.195, 18.767], [6.294, 4.094, 20.766], [7.994, 5.479, 19.09], [2.794, 6.618, 20.959], [0.916, 8.028, 18.705], [4.543, 5.504, 21.249], [1.042, 0.256, 21.235], [8.047, 6.943, 22.769], [2.617, 2.415, 17.951], [9.793, 1.375, 20.949], [2.818, 10.464, 17.04], [9.651, 8.143, 16.841], [1.055, 5.03, 19.098], [4.498, 5.283, 19.131], [4.541, 9.383, 22.707], [4.544, 6.942, 22.772], [10.241, 2.631, 17.644], [6.291, 9.346, 20.754], [4.542, 4.129, 22.718], [9.794, 6.621, 20.947], [4.542, 1.687, 22.764], [9.794, 9.349, 20.752], [6.294, 8.093, 22.34], [8.205, 1.481, 17.068], [7.444, 7.381, 15.321], [2.794, 9.344, 20.753], [9.644, 4.265, 18.595], [6.411, 9.7, 18.682], [5.929, 8.491, 17.222], [4.476, 10.247, 19.113], [1.042, 5.503, 21.248], [9.794, 8.091, 22.334], [1.044, 4.13, 22.72], [1.043, 1.687, 22.766], [0.066, 3.453, 14.62], [2.794, 8.092, 22.34], [2.793, 1.37, 20.948], [7.828, 3.051, 18.35], [1.112, 1.236, 17.297], [9.794, 2.837, 22.347], [6.293, 2.836, 22.346], [7.897, 10.273, 15.665], [9.729, 9.236, 18.605], [8.042, 4.129, 22.722], [4.866, 3.322, 17.383], [2.792, 4.094, 20.764], [4.864, 7.893, 14.574], [2.178, 5.16, 16.649], [4.542, 0.254, 21.234], [1.039, 6.942, 22.77], [6.293, 1.37, 20.951], [6.29, 9.145, 15.411], [2.858, 4.341, 18.414], [8.043, 1.687, 22.768], [2.704, 9.182, 18.629], [1.085, 0.066, 19.041], [4.835, 0.04, 15.404], [2.936, 7.806, 17.225], [1.042, 9.382, 22.706], [4.336, 1.434, 16.78], [8.043, 0.257, 21.234], [2.74, 10.321, 13.587], [1.413, 4.47, 11.575], [8.057, 6.852, 17.225], [2.793, 2.836, 22.344], [1.113, 8.147, 15.262], [1.961, 4.117, 14.764], [8.564, 3.379, 12.928], [8.181, 0.211, 19.076], [3.125, 8.967, 15.164], [6.228, 0.913, 17.481], [5.81, 6.052, 14.897], [9.882, 0.149, 17.082], [9.919, 9.836, 14.984], [2.883, 5.502, 13.486]]}, "structure_after_r2SCAN": {"cell_angstrom": [10.5, 10.5, 28.0], "elements": "O O Si O Si O O O O O Si Si O O O O O O O Si O O Si O O O O O Si O O O O Si O Si O Si O O Si O O O Si O O O Si O Si Si Si Si Si O O O O O O O O O Si Si Si Si O Si O Si Hf O O O Hf Hf O O O O O O Hf Hf O O O O O O O O O O O O O O O Hf Hf O O Hf Hf O O Hf Hf O O O Hf O O Hf Hf Hf O Hf O O O O O Hf O O Hf Hf O Hf O O O O Hf Hf O O Hf Hf O Lu O O Lu O Lu O Lu O", "tags": "0001001101111000001110110011010100000101011001001011111111001111100000001122122121212221211112212222221121111222212211221121211222112111121211121111111111", "positions_angstrom": [[3.497, 2.172, 6.325], [4.709, 10.22, 8.652], [0.591, 2.062, 8.687], [7.531, 2.576, 9.508], [2.102, 1.363, 6.335], [1.678, 7.81, 5.228], [0.643, 2.175, 10.278], [3.074, 2.88, 10.497], [9.574, 1.588, 8.344], [8.818, 0.249, 10.38], [6.854, 4.021, 9.833], [9.964, 7.064, 12.0], [5.514, 3.579, 10.645], [1.025, 2.388, 5.67], [9.637, 4.157, 6.418], [4.038, 8.484, 5.88], [7.383, 0.137, 8.294], [5.687, 0.768, 6.485], [4.597, 8.526, 10.646], [4.55, 2.382, 10.15], [9.85, 6.466, 10.504], [10.448, 8.305, 8.96], [5.17, 9.995, 10.304], [7.735, 4.941, 10.792], [1.365, 6.654, 7.608], [8.922, 6.267, 8.039], [8.019, 8.175, 9.705], [2.261, 7.974, 9.883], [2.509, 8.99, 5.986], [9.134, 8.585, 12.034], [2.26, 10.498, 5.46], [1.486, 2.374, 12.694], [4.19, 7.248, 8.256], [8.236, 1.189, 9.162], [9.948, 6.637, 5.693], [6.011, 10.142, 7.627], [7.526, 5.428, 5.999], [3.76, 7.402, 9.873], [5.747, 3.474, 6.4], [6.619, 9.783, 11.071], [4.978, 2.168, 6.94], [9.102, 6.029, 12.886], [8.783, 5.712, 16.569], [4.911, 2.234, 8.583], [9.001, 5.64, 6.547], [6.542, 5.196, 13.109], [5.216, 6.1, 6.36], [1.629, 1.094, 7.884], [8.716, 2.398, 13.946], [0.963, 3.523, 8.047], [2.267, 5.833, 11.973], [9.263, 7.256, 9.237], [1.707, 1.07, 13.72], [1.655, 2.984, 11.212], [7.934, 4.925, 12.431], [3.501, 6.147, 10.906], [5.573, 5.594, 16.301], [8.701, 0.902, 13.388], [6.573, 4.87, 8.453], [2.074, 9.091, 7.538], [2.29, 2.089, 14.976], [4.717, 0.937, 10.882], [7.519, 2.649, 15.017], [0.466, 0.328, 14.519], [8.172, 9.34, 10.84], [6.244, 4.941, 6.846], [4.938, 7.596, 6.888], [1.471, 7.997, 8.533], [6.199, 8.6, 7.16], [1.042, 6.544, 6.009], [1.518, 5.007, 5.725], [0.704, 3.779, 6.445], [0.054, 6.989, 16.494], [1.103, 6.985, 12.279], [5.348, 6.845, 20.412], [8.848, 4.322, 20.222], [5.284, 4.513, 17.947], [7.097, 5.73, 20.704], [7.093, 9.609, 22.158], [7.126, 8.374, 18.323], [5.347, 4.32, 20.22], [7.038, 5.677, 18.551], [1.847, 6.844, 20.414], [-0.041, 8.121, 18.258], [3.597, 5.73, 20.704], [0.096, 0.482, 20.69], [7.1, 7.17, 22.224], [1.571, 2.489, 17.589], [8.846, 1.601, 20.404], [1.711, 10.533, 16.609], [8.765, 8.231, 16.383], [0.114, 5.252, 18.528], [3.547, 5.5, 18.608], [3.594, 9.61, 22.162], [3.597, 7.169, 22.227], [9.224, 2.608, 17.386], [5.344, 9.573, 20.208], [3.595, 4.356, 22.173], [8.847, 6.847, 20.402], [3.595, 1.914, 22.219], [8.847, 9.576, 20.206], [5.348, 8.319, 21.794], [7.348, 1.589, 16.651], [6.634, 7.541, 14.786], [1.847, 9.57, 20.208], [8.679, 4.376, 18.064], [5.556, 9.792, 18.147], [5.186, 8.424, 16.777], [3.532, 10.491, 18.479], [0.096, 5.73, 20.703], [8.847, 8.318, 21.789], [0.098, 4.356, 22.175], [0.096, 1.913, 22.221], [-0.359, 2.788, 14.806], [1.847, 8.319, 21.795], [1.846, 1.597, 20.402], [6.847, 3.256, 17.778], [0.189, 1.479, 16.451], [8.847, 3.063, 21.802], [5.346, 3.062, 21.8], [6.946, 10.336, 15.279], [8.878, 9.435, 18.083], [7.095, 4.356, 22.176], [3.84, 3.358, 17.126], [1.845, 4.32, 20.219], [3.98, 7.915, 14.086], [1.292, 5.172, 16.163], [3.595, 0.481, 20.688], [0.092, 7.169, 22.224], [5.346, 1.597, 20.406], [5.369, 9.182, 14.938], [1.943, 4.407, 17.976], [7.096, 1.914, 22.222], [1.656, 9.305, 18.144], [0.087, 0.222, 18.533], [3.861, -0.087, 15.352], [1.97, 7.89, 16.765], [0.095, 9.608, 22.161], [3.399, 1.344, 16.73], [7.096, 0.484, 20.689], [2.466, 10.381, 13.047], [1.352, 4.56, 11.453], [7.088, 7.035, 16.743], [1.846, 3.063, 21.798], [0.189, 7.946, 14.746], [1.396, 3.997, 14.423], [8.626, 3.496, 12.733], [7.307, 0.373, 18.538], [2.17, 8.928, 14.713], [5.389, 1.062, 17.095], [5.063, 6.053, 14.249], [9.072, 0.261, 16.445], [8.986, 9.625, 14.516], [2.89, 5.3, 13.379]]}, "run_times": ["melt and quench of 2 cells with the learned potential PET-MAD, 64 runs (154 atoms): 1,735 to 4,875 s each on 4 vCPUs (AMD EPYC, Intel Xeon).", "r²SCAN relaxation, 128 runs (154 atoms): 93 to 988 s each on 16 vCPUs (AMD EPYC, Intel Xeon).", "HSE06 single point, 4 runs (154 atoms): 385 to 633 s each on 16 vCPUs (AMD EPYC, Intel Xeon)."]}